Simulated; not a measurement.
{"formula": "SbP4O12", "space_group": "P2_1", "property": "magnetic ground state among collinear orders", "method": {"name": "r²SCAN", "program": "dft", "known_error": "On insulators without a U in our tests, it told rightly whether a magnet has a net moment or is an antiferromagnet in 124 of 135, missed measured ordered moments by 0.4 μB on average, and gave an order to 9 of 22 that really have none. Its competing phases and elements may have used any of our builds. Put on one zero, their energies agreed within 0.13 meV per atom in nine of ten, but about one magnetic run in fifty ended in another state."}, "notes": ["The moments are spins alone, and a site's is that within a sphere whose radius is about 0.4 of its atom's shortest bond.", "A label such as O1 counts that element's sites, in the structure's order.", "The values with spin–orbit coupling rest on a further run, with no atom moved and the spins started along c. All the others leave it out."], "caution": "Some of these results are doubtful; see the notes after them.", "structure": {"cell": {"a": 5.343, "b": 13.606, "c": 7.105, "beta": 101.19}, "sites": [["Sb", "2a", 0.0142, 0.008, 0.0989], ["P", "2a", 0.2793, 0.5778, 0.3265], ["P", "2a", 0.4075, 0.9147, 0.492], ["P", "2a", 0.4781, 0.3603, 0.8824], ["P", "2a", 0.4822, 0.1454, 0.9807], ["O", "2a", 0.1133, 0.5064, 0.1873], ["O", "2a", 0.1432, 0.9482, 0.3892], ["O", "2a", 0.1656, 0.6663, 0.387], ["O", "2a", 0.2152, 0.3827, 0.9171], ["O", "2a", 0.2227, 0.1404, 1.0307], ["O", "2a", 0.3067, 0.5983, 0.8754], ["O", "2a", 0.3161, 0.931, 1.027], ["O", "2a", 0.435, 0.8626, 0.673], ["O", "2a", 0.4375, 0.7564, 0.0348], ["O", "2a", 0.4156, 0.5119, 0.5005], ["O", "2a", 0.4706, 0.351, 0.6619], ["O", "2a", 0.5241, 0.6019, 0.225]], "relaxed_in": "r²SCAN", "starting_structure": "a calculated one from the Materials Project"}, "values": {"magnetic_order": "ferromagnetic", "kind_of_order_is_decided_in_this_method": false, "net_moment_μB_per_formula_unit": 1.0, "magnetisation_T": 0.046, "site_moments_μB": {"Sb": 0.15, "O1": 0.04, "O2": 0.14, "O4": 0.04, "O5": 0.09, "O6": 0.08, "O7": 0.04, "O8": 0.04}, "with_spin_orbit": {"net_spin_moment_μB_per_formula_unit": 1.0}, "without_it_on_the_same_k_points": {"net_spin_moment_μB_per_formula_unit": 1.0}, "list_of_orders": [{"order": "parallel spins", "energy_meV_per_magnetic_atom": 0}, {"order": "no moments", "energy_meV_per_magnetic_atom": 46}]}, "ground_state": {"method": "r²SCAN", "program": "dft", "energy_above_hull_meV_per_atom": 73}, "notes_on_the_results": {"notes": ["By their coarse meshes of k-points, the list's energies can be several meV off.", "The crystal's relaxation moved far from the starting structure.", "Another structure of this formula, one from the Materials Project in space group C2/c, lies 31 meV per atom below the crystal.", "The magnetic order is undecided, since a rougher run with opposed spins, which are slight within the atomic spheres, ended near or below parallel spins and wasn't followed up. The values are for the lowest of the other states.", "No state is clearly lower than this one, of those found from ten collinear starts. The list's distances and energies, per magnetic atom, are from rougher runs with fewer k-points, on the structure relaxed from parallel spins. With the two compared states relaxed and with the full k-points, the best other state lies 34 meV per magnetic atom higher. In the list, the state at +46 is a metal. One rougher run, whose opposed spins are slight within the atomic spheres, ended level with parallel spins, and isn't counted among the other states. So parallel spins may lead by less or not at all. The atoms that count as magnetic here are all of the Sb and 1/4 of the O.", "Where a spin is spread over several atoms, as here, the gap in r²SCAN was typically about half of HSE06's in our tests.", "By the formula's charges, its Sb has a partly filled s shell, so in the real crystal those ions may split into two valences, and have no moments. In our tests the lowest forms of BaBiO₃, SrBiO₃ and BiO₂ had two Bi sites and no moments."]}}